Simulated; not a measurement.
{"formula": "Na3LaSm2Se6", "space_group": "C2/m", "property": "band gap", "method": {"name": "HSE06, without phonons or spin–orbit coupling", "program": "our DFT code", "known_error": "In our tests on six semiconductors with 4f electrons in the core, HSE06's gap was narrower than the measured one, mostly an edge of absorption, by 0.35 eV on average and by up to 0.6."}, "notes": ["HSE06's band edges were sought on its k-mesh, at points where the ground state's bands lie at or near their edges, and where its own levels pointed to a narrower gap. So a place that symmetry doesn't fix is usually taken from those bands, and is only rough.", "Real 4f levels can lie within the gap, and absorb light below it.", "Coordinates of k are in the reciprocal axes of the conventional cell.", "The remaining notes are on the crystal's structure and ground state.", "Sm is calculated as trivalent, with its 4f electrons held in the core, so their moment and levels are left out. Its PAW file is pslibrary's, regenerated with an added f projector that was set by agreement with VASP.", "Sm's empty 4f level may really lie below the conduction band, and narrow the gap."], "values": {"band_gap_eV": 2.66, "gap_type": "indirect", "valence_top_at": "near k = (0, 0.4, 0)", "conduction_bottom_at": "zone-boundary point k = (0, 1, 0)", "least_direct_gap_eV": 3.01, "least_direct_gap_at": "zone-boundary point k = (0.5, 0.5, −0.5)"}, "structure": {"cell": {"a": 7.349, "b": 12.733, "c": 7.287, "beta": 109.66}, "sites": [["Na", "2a", 0, 0, 0], ["Na", "4g", 0, 0.3341, 0], ["La", "2d", 0, 0.5, 0.5], ["Sm", "4h", 0, 0.1668, 0.5], ["Se", "4i", 0.2392, 0, 0.7396], ["Se", "8j", 0.25, 0.3297, 0.7387]], "relaxed_in": "r²SCAN+rVV10", "starting_structure": "a calculated one from the Alexandria database"}, "ground_state": {"method": "r²SCAN+rVV10", "program": "our DFT code", "energy_above_hull_meV_per_atom": 2, "band_gap_eV": 2.24, "magnetic_order_without_4f_moments": "none"}, "notes_on_the_results": {"notes": ["At their nearest, the two edges' k-points lie 0.30 Å⁻¹ apart."]}, "run_times": {"this_property": ["Our DFT code, HSE06 single point with band energies (12 atoms, 36 k-points, bands at 5 k-points): 4.3 min on 16 vCPUs (Intel Xeon)."]}}